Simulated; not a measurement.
{"formula": "Al2O3", "space_group": "Cmc2_1", "property": "spin–orbit splittings at the band edges", "method": {"name": "r²SCAN with spin–orbit coupling", "program": "dft", "known_error": "In our tests on 11 semiconductors with no atom heavier than tellurium, r²SCAN's split-off energies were typically 5% under the measured ones (in Carrier and Wei, arXiv:cond-mat/0403409), while its gaps are usually too narrow, and its spin splittings have had only one test against measurement (Sakano et al., arXiv:1205.3005)."}, "notes": ["The bands, and so the gap, were made self-consistent with spin–orbit coupling, with no atom moved.", "Coordinates of k are in the reciprocal axes of the conventional cell.", "The remaining notes are on the crystal's structure and ground state.", "The gap in r²SCAN is typically 20 to 30% too narrow, by our tests."], "structure": {"cell": {"a": 9.671, "b": 5.511, "c": 4.93}, "sites": [["Al", "8b", 0.1681, 0.1606, 0], ["O", "4a", 0, 0.2188, 0.0574], ["O", "8b", 0.2211, 0.1198, 0.6559]], "relaxed_in": "r²SCAN", "starting_structure": "a calculated one from the Alexandria database"}, "values": {"r²SCAN_gap_without_the_coupling_eV": 4.97, "r²SCAN_gap_with_the_coupling_eV": 4.96, "valence_top_at": "near k = (0, 0.11, 0)", "conduction_bottom_at": "Γ", "valence_spin_splitting_meV": 14, "valence_spin_splitting_coefficient_α_eV_Å": 0.1, "conduction_spin_splitting_meV": 0, "conduction_spin_splitting_coefficient_α_eV_Å": "under 0.05"}, "measured": ["Measured on Al2O3 (phase not stated): band gap 9.0 eV (bulk).", "Measured on Al2O3 (α (sapphire), R-3c): band gap 8.8 eV.", "Measured on Al2O3 (phase not stated): band gap 8.8 eV (direct)."], "ground_state": {"method": "r²SCAN", "program": "dft", "energy_above_hull_meV_per_atom": 98, "magnetic_order": "none"}, "notes_on_the_results": {"notes": ["Without the coupling, neither edge is a threefold level that lies clear of the other bands, so no split-off energy is given.", "Spins at the valence edge: the band's two branches lie 14 meV apart. The edge lies 0.127 Å⁻¹ from Γ, where time reversal makes them meet, and 6.8 meV higher than the band there. Near Γ they part by 2αk, with a linear coefficient α of 0.10 eV Å along [0 1 0] and next to nothing across it. The spins keep mostly to one axis, along [1 0 0]. Their component along it makes up 100% of their squared length, with each direction of k weighted by its splitting squared. Rashba's pattern makes up 49% of the spins' squared length, with the same weights.", "Spins at the conduction edge: the band's two branches lie within 1 meV of each other. Near Γ they have no splitting that is linear in k, or one with a coefficient under 0.05 eV Å.", "The remaining notes are on the crystal's structure and ground state.", "The crystal lies 98 meV per atom above another structure of this formula, a measured one (COD 2300448) in space group R-3c."]}, "run_times": {"this_property": ["r²SCAN+SOC single point with band energies (10 atoms, 72 k-points, with a search for the band edges over many further k-points): 11 s on 16 vCPUs (AMD EPYC)."]}}